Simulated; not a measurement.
{"formula": "ZrTi2Ni6", "space_group": "P-1", "property": "plasma frequency and Fermi velocity", "method": {"name": "r²SCAN", "program": "The DFT code and BoltzTraP2 26.3.1", "known_error": "In our tests on 28 metals, its plasma frequencies missed the measured ones by 13% in the median and were mostly too high, most of all in the magnets Fe and FeSn, at 1.7 and 2.6 times the measured."}, "notes": ["BoltzTraP2 interpolated the bands from 2731 irreducible k-points. The sums over the Fermi surface are at 300 K, without spin–orbit coupling. The plasma frequency is Drude's, unscreened. All electrons are taken to have one mean free path λ, which isn't calculated. Correlations that make electrons heavier are left out."], "structure": {"cell": {"a": 4.397, "b": 4.527, "c": 6.232, "alpha": 76.91, "beta": 73.04, "gamma": 87.53}, "sites": [["Zr", "1a", 0, 0, 0], ["Ti", "2i", 0.337, 0.6705, 0.3347], ["Ni", "2i", 0.1161, 0.568, 0.7552], ["Ni", "2i", 0.2282, 0.1303, 0.5326], ["Ni", "2i", 0.4472, 0.2341, 0.1048]], "relaxed_in": "r²SCAN", "starting_structure": "a calculated one from the Alexandria database"}, "values": {"plasma_frequency_eV": 3.77, "rms_fermi_velocity_1e5_m_per_s": 3.45, "resistivity_times_mean_free_path_1e-16_ohm_m2": 13.1, "lowest_plasma_frequency_eV": 2.91, "highest_plasma_frequency_eV": 4.21, "resistivity_times_mean_free_path_along_best_axis_1e-16_ohm_m2": 10.4, "resistivity_times_mean_free_path_along_worst_axis_1e-16_ohm_m2": 22.1}, "ground_state": {"method": "r²SCAN", "program": "dft", "energy_above_hull_meV_per_atom": 109, "magnetic_order": "none"}, "notes_on_the_results": {"notes": ["The plasma frequency is 4.21 eV at 7° from [11−1], 4.04 at 21° from a and 2.91 at 15° from [1−1−1], with a root mean square of 3.77. On their own k-mesh, these sums have 0.59 states per eV and atom at the Fermi level.", "The resistivity times λ is 10.4 × 10⁻¹⁶ Ω m² at 29° from [11−1], 11.4 at 4° from [1−11] and 22.1 at 16° from [1−1−1], with a harmonic mean of 13.1."]}, "run_times": {"this_property": ["r²SCAN single point with band energies, 7 runs (9 atoms, 440 k-points): from 18 s (bands at 354 k-points) to 25 s (bands at 911 k-points) on 16 vCPUs (AMD EPYC), summing to 2.5 min.", "BoltzTraP2, band interpolation and Boltzmann transport, 3 runs (9 atoms, 7 bands): from 5 s (354 irreducible k-points) to 44 s (2,731 irreducible k-points) on 4 vCPUs (AMD EPYC), summing to 57 s.", "Together these used 43 vCPU-minutes."]}}